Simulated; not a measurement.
{"formula": "C12H6N2O2S2", "space_group": "P2_1/c", "property": "band gap", "method": {"name": "HSE06, without phonons or spin–orbit coupling, but for the values that name the coupling", "program": "dft", "known_error": ""}, "notes": ["HSE06's band edges were sought on its k-mesh, at points where the ground state's bands lie at or near their edges, and where its own levels pointed to a narrower gap. So a place that symmetry doesn't fix is usually taken from those bands, and is only rough.", "Coordinates of k are in the reciprocal axes of the conventional cell."], "structure": {"cell": {"a": 8.157, "b": 4.682, "c": 15.422, "beta": 115.28}, "sites": [["C", "4e", 0.0035, 0.0752, 0.3762], ["C", "4e", 0.0419, 0.5855, 0.0393], ["C", "4e", 0.1794, 0.7044, 0.5633], ["C", "4e", 0.212, 0.5925, 0.6529], ["C", "4e", 0.3444, 0.1217, 0.1858], ["C", "4e", 0.4146, 0.1663, 0.1197], ["H", "4e", 0.0995, 0.6807, 0.7533], ["H", "4e", 0.3879, 0.2371, 0.2527], ["H", "4e", 0.4812, 0.6836, 0.8755], ["O", "4e", 0.1151, 0.5837, 0.8665], ["N", "4e", 0.103, 0.7276, 0.6889], ["S", "4e", 0.3176, 0.5436, 0.5193]], "relaxed_in": "r²SCAN+rVV10", "starting_structure": "a measured one from the Crystallography Open Database"}, "values": {"band_gap_eV": 1.61, "gap_type": "direct", "valence_top_at": "near k = (0.4, 0.46, 0.16)", "conduction_bottom_at": "near k = (0.4, 0.46, 0.16)", "least_direct_gap_eV": 1.61, "band_gap_with_spin_orbit_eV": 1.61}, "ground_state": {"method": "r²SCAN+rVV10", "program": "dft", "energy_above_hull_meV_per_atom": 249, "band_gap_eV": 1.12, "magnetic_order": "none"}, "notes_on_the_results": {"notes": ["The valence bands are as high at the zone-boundary point k = (0.5, 0.5, −0.5), to within 0.01 eV.", "Spin–orbit coupling doesn't change the gap in r²SCAN on this structure, and so is taken not to change HSE06's."]}, "run_times": {"this_property": ["HSE06 single point with band energies (48 atoms, 30 k-points, bands at 7 k-points): 53 s on 32 vCPUs (Intel Xeon).", "r²SCAN single point (48 atoms, 18 k-points): 16 s on 4 vCPUs (Intel Xeon).", "r²SCAN single point (48 atoms, 80 k-points): 24 s on 16 vCPUs (Intel Xeon).", "r²SCAN single point with band energies, 2 runs (48 atoms, 18 k-points): 9 s (bands at 18 k-points) and 27 s (bands at 55 k-points) on 16 vCPUs.", "r²SCAN+SOC single point with band energies (48 atoms, 18 k-points, with a search for the band edges over many further k-points): 67 s on 16 vCPUs (AMD EPYC).", "Together these used 63 vCPU-minutes.", "Of these, the runs added for a study of the band edges with spin–orbit coupling (methods run: r²SCAN, r²SCAN+SOC) used 35 vCPU-minutes.", "A calculation may also rest on runs that weren't added for it."]}}